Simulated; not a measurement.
{"formula": "Sn(SCN)F", "space_group": "Pnma", "property": "lattice thermal conductivity", "of": {"temperature_K": 300}, "method": {"name": "the phonons' Boltzmann equation with three-phonon, four-phonon and isotope scattering, and wave-like tunnelling between branches, on forces from r²SCAN+rVV10", "program": "The DFT code, phono3py 4.13 and FourPhonon 1.3, with our own scripts for the force constants", "known_error": "In our tests near 300 K, some in PBEsol, crystals that were too anharmonic for this method or had imaginary modes came out at 0.3 to 4 times the measured value."}, "notes": ["The crystal is taken as perfectly ordered, and any mixing of its elements on one kind of site, as in a solid solution, would usually lower the conductivity, and greatly if their masses differ widely.", "Wavevectors q are in the reciprocal axes of the conventional cell.", "The values leave out spin–orbit coupling.", "The remaining notes are on the crystal's structure and ground state.", "The gap in r²SCAN+rVV10 is typically 20 to 30% too narrow, by our tests."], "caution": "Some of these results are doubtful; see the notes after them.", "structure": {"cell": {"a": 7.601, "b": 4.292, "c": 11.903}, "sites": [["Sn", "4c", 0.1329, 0.25, 0.1013], ["C", "4c", 0.4314, 0.25, 0.8929], ["N", "4c", 0.3145, 0.25, 0.9575], ["S", "4c", 0.0862, 0.25, 0.7002], ["F", "4c", 0.4215, 0.25, 0.5272]], "relaxed_in": "r²SCAN+rVV10", "starting_structure": "a calculated one from the Materials Project"}, "values": {"conductivity_W_per_m_K": null}, "ground_state": {"method": "r²SCAN+rVV10", "program": "dft", "energy_above_hull_meV_per_atom": 246, "magnetic_order": "none"}, "notes_on_the_results": {"notes": ["The conductivity isn't settled, since at 300 K the calculated widths of its phonons are on average 38.3% of their frequencies, counting none as over 100%, and we trust this perturbation theory only up to 8%. Without four-phonon scattering, whose calculated rates are unsure once they are so high, the mean width would be 12.1%. The fitted force constants give no imaginary phonon.", "Much of the heat would pass by tunnelling between modes, which this method overestimates in a crystal of weakly bound layers, chains or molecules. The solution itself came to 0.70 W/(m K), as a mean over directions. That and the figures below may be far off, and count as no values. In our tests, crystals that were too anharmonic mostly came out at 0.4 to 0.9 times their measured conductivities, but CuI at 4 times. The force constants were fitted to the forces in 70 randomly displaced supercells, with Born charges found by perturbation theory with r²SCAN.", "By direction, the solution came to 0.81 W/(m K) along a, 0.69 along b and 0.61 along c. The lowest isn't settled, since much of it is tunnelling between modes, which this method overestimates across weakly bound layers or chains. The middle principal value, 0.69, may be too high, since 49% of it is tunnelling between modes, which this method overestimates across weakly bound chains or molecules.", "The heat capacity is 1.72 MJ/(m³ K). In displacements as large as classical thermal motion's, the cubic forces are 16% of the harmonic ones. The strongest bonds set that figure, which says little of a loosely held atom. Over all the modes, most of which carry little heat, the phonons' widths are on average 38.3% of their frequencies, and would be 12.1% without four-phonon scattering. Four-phonon collisions make 47% of the scattering of those that carry the heat.", "Half of the heat is carried by phonons below 46 cm⁻¹, and nine tenths below 278, in a spectrum that reaches 2170 and whose widest gap runs from 862 to 2108. Half is carried by free paths of over 0.78 nm, in modes that hold 4.8% of the heat capacity. Half is carried by phonons that are faster than 1.7 km/s, and half by those that live longer than 0.49 ps. These medians follow whichever modes still carry the heat, so more scattering can raise them.", "By frequency, in steps of 50 cm⁻¹ from zero, the shares of the heat are 53, 20, 3, 4, 5, 7 and 6%, with 2% above 350. By branch, counted from the lowest at each wavevector, the first 6 carry 15, 12, 14, 9, 6 and 6%, and the other 54 together 39%.", "These are the 8 modes with the largest shares of the heat on this mesh of 385 wavevectors, each with its number of equivalent wavevectors, its frequency, speed and lifetime, and their joint share: branch 3 at q = (0, 0, 1/5), ×2, 13 cm⁻¹, 2.3 km/s, 9.7 ps, 2.7%; branch 3 at q = (0, 1/11, 0), ×2, 26 cm⁻¹, 3.6 km/s, 1.9 ps, 1.8%; branch 1 at q = (0, 1/11, 1/5), ×4, 14 cm⁻¹, 1.7 km/s, 4.0 ps, 1.3%; branch 2 at q = (0, 1/11, 0), ×2, 13 cm⁻¹, 1.8 km/s, 5.1 ps, 1.3%; branch 3 at q = (0, 1/11, 1/5), ×4, 27 cm⁻¹, 3.2 km/s, 0.94 ps, 1.1%; branch 2 at q = (1/7, 1/11, 0), ×4, 18 cm⁻¹, 1.8 km/s, 3.0 ps, 1.1%; branch 1 at q = (1/7, 1/11, 2/5), ×8, 17 cm⁻¹, 1.6 km/s, 2.3 ps, 1.1%; branch 1 at q = (0, 1/11, 0), ×2, 8 cm⁻¹, 1.4 km/s, 6.4 ps, 0.9%. The modes nearest Γ also stand for the longer waves that the mesh misses, so their shares, and those of the lowest frequencies, depend on the mesh. The four-phonon rates are sampled at random, so the lifetime and share of a mode that is scattered mostly that way can be far off.", "It would be 33% higher without four-phonon scattering, the same with one isotope of each element, and 1% lower by relaxation times, which treat every collision as resisting the flow. Tunnelling between modes gives 77% of it, or 0.54 W/(m K), which is left out of the shares of the heat above. In grains of 100 nm, whose walls scatter every phonon, it is 0.70 W/(m K), or 100% as much. Of the heat in those grains, tunnelling aside, half is carried below 48 cm⁻¹ and nine tenths below 279, and the lowest three branches carry 40%. Tunnelling isn't calculated again for the mean values without four-phonon scattering, with one isotope of each element and in grains, but is held at 0.54 W/(m K).", "By the fitted force constants, the lowest optical mode at Γ is 22 cm⁻¹, moving the atoms mostly along b, with 92% of its kinetic energy on Sn; and the lowest mode of the waves that double the cell, at q = (1/2, 0, 0), is 10 cm⁻¹, moving the atoms mostly along b, with 91% of its kinetic energy on Sn. Under 40 cm⁻¹ the fit can be off by tens of cm⁻¹, and can hide a weak instability.", "At 300 K its phonons are strongly damped. Heat then also shifts their frequencies, which is left out, and can change the value by a third or more. The widths and the four-phonon share may be too high, and the conductivity too low, since the crystal has stiff bonds, with phonons up to 2170 cm⁻¹, and where such bonds swing, as in a molecular ion, this method can overstate four-phonon scattering.", "In its harmonic spectrum, by frozen waves, a mode at Γ or on the zone's boundary is too soft, beside the calculation's noise, to be sure of its frequency or that it's real."]}, "run_times": {"this_property": ["Drawing of randomly displaced supercells: 2 s on 4 vCPUs (AMD EPYC).", "r²SCAN+rVV10 single point, 74 runs: from 7 s (60 atoms, 3 k-points) to 29 s (100 atoms, 6 k-points) on 16 vCPUs, summing to 18 min.", "r²SCAN DFPT permittivity and Born charges with their ground state (20 atoms, 30 k-points, further k-points of its own for the field's response): 18 s on 16 vCPUs (AMD EPYC).", "phono3py and FourPhonon, phonon Boltzmann transport with three-phonon scattering and randomly sampled four-phonon processes, after a fit of force constants to given forces (20 atoms, 385 three-phonon q-points): 4.8 min on 16 vCPUs (AMD EPYC).", "Together these used 6.2 vCPU-hours."]}}